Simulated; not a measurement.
{"formula": "Y2Fe", "space_group": "I4/mmm", "property": "magnetic ground state among collinear orders", "method": {"name": "r²SCAN+rVV10", "program": "dft", "known_error": "On metals of V to Ni other than oxides and halides in our tests, it told rightly whether a magnet has a net moment or is an antiferromagnet in 82 of 96, made strong magnets' net moments 14% too large on average, and gave moments to 13 of 22 that have no magnetic order. Its competing phases and elements may have used any of our builds. Put on one zero, their energies agreed within 0.13 meV per atom in nine of ten, but about one magnetic run in fifty ended in another state."}, "notes": ["The moments are spins alone, and a site's is that within a sphere whose radius is about 0.4 of its atom's shortest bond.", "r²SCAN puts the magnetic metals Cr, Fe and Co too low in energy beside many of their compounds, so one that has been made can seem unstable, most of all where that element is among its competing phases.", "Plain r²SCAN's moments in the antiferromagnetic metals that we tested were about right where the measured ones are large, but 1 to 2 μB too high where those are about 2 μB or less. Plain r²SCAN also gives moments, small or large, to many metals that have no magnetic order."], "caution": "Some of these results are doubtful; see the notes after them.", "values": {"magnetic_order": "antiferromagnetic", "kind_of_order_is_decided_in_this_method": false, "net_moment_μB_per_formula_unit": 0.0, "site_moments_μB": {"Y": [0.24, -0.24], "Fe": [2.7, -2.7]}, "list_of_orders": [{"order": "the ground state's order (spins opposed in none of the Fe–Fe pairs at 3.39 Å and all at 6.96 Å)", "energy_meV_per_magnetic_atom": -7.5}, {"order": "parallel spins", "energy_meV_per_magnetic_atom": 0}, {"order": "spins opposed in half of the Fe–Fe pairs at 3.39 Å and half at 6.96 Å", "energy_meV_per_magnetic_atom": 130}, {"order": "spins opposed in all of the Fe–Fe pairs at 3.39 Å and half at 6.96 Å", "energy_meV_per_magnetic_atom": 237}]}, "structure": {"cell": {"a": 3.394, "c": 13.058}, "sites": [["Y", "4e", 0, 0, 0.3668], ["Fe", "2a", 0, 0, 0]], "relaxed_in": "r²SCAN+rVV10", "starting_structure": "a calculated one from the Alexandria database"}, "ground_state": {"method": "r²SCAN+rVV10", "program": "dft", "energy_above_hull_meV_per_atom": 178}, "notes_on_the_results": {"notes": ["By their coarse meshes of k-points, the list's energies can be several meV off.", "The magnetic order is undecided, since the lowest states are too close to rank with confidence. One of them has a net moment of 1.6 μB per formula unit, and the values are for another. Spins are parallel out to 6.79 Å, and opposed in all of the Fe–Fe pairs at 6.96 Å and in none at 7.59 Å. The spins form alternating (001) layers, 6.5 Å apart.", "This is the lowest state found from ten collinear starts. The list's distances and energies, per Fe, are from rougher runs with fewer k-points, on one structure close to the final one. With the two compared states relaxed and with the full k-points, this state lies 2.9 meV per Fe below parallel spins."]}}